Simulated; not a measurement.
{"formula": "Ba3Cu4Al4", "space_group": "I-43m", "property": "optical response and colour of a metal", "method": {"name": "r²SCAN", "program": "dft", "known_error": "In our tests on 21 metals, its reflectance near 633 nm missed the measured one by 4 percentage points in the median, but by 19 to 28 in copper, TiN and AuAl₂, and in an earlier test by 38 in VN."}, "notes": ["The spectrum is that of independent particles, without local fields or spin–orbit coupling. The free electrons' damping isn't calculated, but taken as 0.1 eV. The transitions between bands are smeared by 0.1 eV, and their lifetimes, which would smooth peaks and dips, are left out.", "A reflectance is a flat surface's at normal incidence, and the colour is that of its mirror reflection in daylight. They and ε are means over polarisations. The film is free-standing and has that mean ε, and the sunlight is AM1.5G. The sphere is far smaller than the wavelength, and a value for a range is a mean over photon energy. The dip is the lowest clear local minimum from 390 to 750 nm, and its place is only rough.", "r²SCAN puts the filled d bands of Cu too high, so any transitions from them begin too low, in a true metal by some tenths of an eV.", "The lowest plasmon is taken as the first energy at which ε₁ rises through zero with an ε₂ under 2, or under 5 if that zero is sharp. The strongest peak of energy loss can lie far higher. Over 8 eV ε₁ often grazes zero, so the plasmon can be many eV wide, and another zero could have counted. Its energy hasn't been tested against measurement."], "structure": {"cell": {"a": 8.014}, "sites": [["Ba", "6b", 0, 0.5, 0.5], ["Cu", "8c", 0.185, 0.185, 0.185], ["Al", "8c", 0.3713, 0.3713, 0.3713]], "relaxed_in": "r²SCAN", "starting_structure": "a guess, made by putting other elements into a known structure and scaling its cell"}, "values": {"unscreened_plasma_energy_of_free_electrons_eV": 2.53, "lowest_plasmon_eV": 10.34, "interband_onset_eV": null, "reflectance_percent": {"450 nm": 49, "550 nm": 51, "633 nm": 57, "650 nm": 56}, "permittivity_at_633_nm": {"ε1": -4.7, "ε2": 17}, "dip_in_reflectance": {"wavelength_nm": 440, "reflectance_percent": 48}, "interband_ε2": {"0.5 eV": 47, "0.75 eV": 51, "1 eV": 39, "1.25 eV": 35, "1.5 eV": 21, "2 eV": 16, "3 eV": 12, "5 eV": 3.5}, "plasmonic_quality_−ε1/ε2_at_633_nm": 0.28, "colour_CIELAB": {"L*": 78, "a*": 3, "b*": 3, "C*": 4}, "sunlight_absorbed_by_an_opaque_piece_percent": 41, "daylight_through_a_10_nm_film_percent": 31, "absorption_of_a_small_sphere_in_water_um2_per_um3": {"400 to 700 nm": 21, "700 to 1350 nm": 5.7}, "mean_interband_ε2_from_800_to_2500_nm": 39}, "ground_state": {"method": "r²SCAN", "program": "dft", "energy_above_hull_meV_per_atom": 127, "magnetic_order": "none"}, "notes_on_the_results": {"notes": ["The mean ε₁ first rises through zero at 0.51 eV, but with an ε₂ of 52 that is too damped to count as a plasmon. The lowest zero that is sharp, or has little loss, is the plasmon at 10.34 eV.", "The mean ε₂ of the transitions between bands is already over 1 at 0.3 eV, the lowest energy that is looked at, so no onset is given. A clear window, in which it stays under 1 just above the plasmon, is looked for only where the plasmon lies under 5 eV.", "The absorption of a small sphere of it in water has no strong, clear peak between 0.5 and 5 eV, but rises to 150 μm² per μm³ by 5 eV. The sphere's plasmon needs ε₁ near −3.5 and a small ε₂."]}, "run_times": {"this_property": ["r²SCAN single point with independent-particle optics (11 atoms, 7×7×7 k-mesh, 148 bands, k·p interpolation between the k-points): 65 s on 4 vCPUs (AMD EPYC)."]}}